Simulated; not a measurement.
{"formula": "Ti3CuO", "space_group": "Cmcm", "property": "phonon-limited electrical resistivity", "method": {"name": "Harmonic phonons and their coupling to the electrons by linear response in r²SCAN, without spin–orbit coupling, and then the Boltzmann equation, whose result our own script scales to the converged plasma energy", "program": "dft", "known_error": "In our tests it gave 0.35 to 1.6 times the measured resistivities of 37 compounds, and typically 0.85 times."}, "notes": ["The mesh of phonons stands for a supercell 12 Å wide. The electrons' smearing of 0.4 eV, with which the phonons were calculated, can hide a weak charge-density wave. For the sums over the Fermi surface, the phonons and their coupling were interpolated onto a much denser mesh.", "The resistivity that is given without an axis is the inverse of the conductivity's mean over directions, the mean free path is a mean too, and the plasma energy a root mean square.", "Spin fluctuations are left out, and if they are strong here they would add to the resistivity.", "In our tests on 20 superconductors, λ in r²SCAN was typically 1.5 times the value inferred from experiment.", "The remaining notes are on the crystal's structure and ground state.", "r²SCAN binds monovalent Cu in oxides too weakly against divalent Cu and the metal, by about 0.1 eV for each Cu atom in our test against measurement. So it makes Cu₂O unstable against CuO and Cu, though the real one is stable."], "caution": "Some of these results are doubtful; see the notes after them.", "structure": {"cell": {"a": 3.067, "b": 10.353, "c": 8.171}, "sites": [["Ti", "4c", 0, 0.0478, 0.25], ["Ti", "8f", 0, 0.3702, 0.0493], ["Cu", "4c", 0, 0.7468, 0.25], ["O", "4a", 0, 0, 0]], "relaxed_in": "r²SCAN", "starting_structure": "a calculated one, made by putting other elements into a structure from the Materials Project or the Crystallography Open Database and relaxing it with the learned potential PET-OMat"}, "values": {"resistivity_300K_microohm_cm": 89, "resistivity_by_axis_300K_microohm_cm": {"a": 47, "b": 220, "c": 120}, "resistivity_rise_300K_percent_per_K": 0.37, "resistivity_77K_microohm_cm": 13, "resistivity_of_8nm_wire_along_best_of_three_axes_300K_microohm_cm": 53, "current_weighted_mean_free_path_300K_nm": 2.0, "drude_lifetime_300K_fs": 6.7, "electronic_thermal_conductivity_by_wiedemann_franz_300K_W_per_m_K": 8.3, "plasma_energy_eV": 2.9, "plasma_energy_by_axis_eV": {"a": 4.0, "b": 1.8, "c": 2.2}, "root_mean_square_fermi_speed_1e6_m_per_s": 0.23, "states_of_both_spins_at_fermi_level_per_eV_per_atom": 0.77, "electron_phonon_coupling_lambda": 0.58, "transport_electron_phonon_coupling": 0.69, "phonon_energy_below_which_half_of_the_transport_coupling_lies_meV": 19, "phonon_energy_below_which_half_of_the_resistivity_at_77K_lies_meV": 9.3}, "ground_state": {"method": "r²SCAN", "program": "dft", "energy_above_hull_meV_per_atom": 27, "magnetic_order": "none"}, "notes_on_the_results": {"notes": ["In μΩ cm, the resistivity is 1207 times the transport coupling, λ_tr, over the square of the plasma energy in eV, times 0.94 for how fully 300 K excites the phonons, and times 0.93 for the rest: the current favours the states that scatter least, and the bands change within kT of the Fermi level. The rise with temperature and the value at 77 K are by Ziman's formula, which at 77 K lay 10 to 80% above the full Boltzmann equation in our tests.", "The mean free path is so short that a real crystal's resistivity would begin to saturate, below the value given. The wire is a square one along a, the best of three directions at right angles, whose walls scatter every electron diffusely. Wires in other directions may differ: in our two tests on cubic metals, they gave up to 7% more in NiAl, and about twice as much in ReO₃.", "The mean free path isn't scaled to the converged plasma energy, and its convergence with the mesh for the Fermi surface wasn't checked. With an eighth of the points on the mesh for the Fermi surface, the resistivity comes out within 1%, and the wire's differs by under 1%. The full mesh's density of states is within 3% of the converged one. The phonons' own mesh wasn't refined. At q = (0, 0, 0.5), q = (0, 1, 0.5) and q = (0.5, 0.5, 0) in the reciprocal axes of the cell that is given, where a distortion would double the primitive cell, the phonons are merely interpolated, so an instability there could be missed."]}, "run_times": {"this_property": ["r²SCAN single point, 2 runs (10 atoms): 6 s (80 k-points) and 31 s (648 k-points) on 4 vCPUs (Intel Xeon 6975P-C).", "r²SCAN relaxation (10 atoms, 288 k-points, 3 steps): 16 s on 4 vCPUs (Intel Xeon 6975P-C).", "r²SCAN DFPT electron–phonon coupling with its ground state, Boltzmann resistivity and Eliashberg equations (10 atoms, 324 k-points, 12-point q-mesh, 6,144-point fine k- and q-mesh): 2.5 h on 60 vCPUs (Intel Xeon).", "Together these used 150 vCPU-hours."]}}